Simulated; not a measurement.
{"formula": "PbS", "space_group": "Fm-3m", "property": "an insulator's band gap by Slater's half-occupation idea, a semilocal stand-in for GW", "method": {"name": "the DFT-1/2 method, starting from the crystal as relaxed in r²SCAN+rVV10", "program": "VASP 6.6.1; Quantum ESPRESSO 7.5 for the free atoms' tabulated potentials", "run_in": "PBEsol-1/2", "in_general": "Ferreira, Marques and Teles's method (2008) adds to PBEsol the change in an atom's potential on losing half an electron, cut off to give the widest gap. It is self-consistent, without spin–orbit coupling. Against Tran and Blaha's measured gaps (2017), ours average 0.3 eV too wide for 32 semiconductors (at worst 1.0), and too narrow for five wide-gap oxides (0.5), seven wide-gap halides (1.0), and copper(I) oxide and halides (0.9). Quantum ESPRESSO's atomic code gives that change in the potential, and VASP the levels. Our own scripts trim the change, add it to the PAW data, choose the shells and radii, and find the band edges.", "caveats": ["Its base functional and its rule for d shells were kept here partly because the alternatives overshot measured gaps further, and this crystal may have been among those compared."]}, "structure": {"cell": {"a": 5.941}, "sites": [["Pb", "4a", 0, 0, 0], ["S", "4b", 0.5, 0.5, 0.5]], "relaxed_in": "r²SCAN+rVV10", "starting_structure": "a measured one from the Crystallography Open Database"}, "values": {"band_gap_in_PBEsol-1/2_in_eV": 1.8, "excess_of_the_least_direct_gap_over_the_band_gap_in_PBEsol-1/2_in_eV": 0}, "notes_on_the_results": {"notes": ["Band gap in PBEsol-1/2, by VASP, on the structure that r²SCAN+rVV10 gave: 1.80 eV, direct, at L.", "In plain PBEsol, the valence top's projection on the atoms' orbitals is 56% S p and 43% Pb s. Half an electron was taken from each of S 3p and Pb 6s.", "The radii were scanned on a coarser k-mesh, where plain PBEsol gives a gap of 0.27 eV. With S 3p's potential cut off at 1.60, 1.87 and 2.19 Å, the gap is 1.64, 1.80 and 1.65 eV, against 0.60 without it, so 1.87 Å was taken. With Pb 6s's potential cut off at 1.11, 1.29 and 1.51 Å, the gap is 1.73, 1.80 and 1.73 eV, against 1.42 without it, so 1.29 Å was taken.", "With the correction, the projection is 57% S p and 42% Pb s at the valence top, and 70% Pb p and 25% S s at the conduction bottom. The tin and lead chalcogenides that we tested have such a top too, and their gaps came out too wide by about 0.6 eV or more, partly for want of spin–orbit coupling.", "Band gap in r²SCAN+rVV10 itself, by our DFT code in the ground state: 0.59 eV, direct, at L."], "on_the_method": {"caveats": ["With the correction, the projection is 57% S p and 42% Pb s at the valence top, and 70% Pb p and 25% S s at the conduction bottom. The tin and lead chalcogenides that we tested have such a top too, and their gaps came out too wide by about 0.6 eV or more, partly for want of spin–orbit coupling."]}}, "run_times": {"this_calculation": ["VASP, PBEsol-1/2 ground state and band-edge search, with the coarser runs that choose the correction (2 atoms, 7×7×7 k-mesh): 72 s on 16 vCPUs (Intel Xeon)."]}}